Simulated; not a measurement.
{"formula": "Cs2Li2PaSe4", "space_group": "C2/m", "property": "Bader charges", "method": {"name": "r²SCAN+rVV10, with Bader's analysis of the density", "program": "our DFT code", "known_error": "In our tests on over 100 crystals, our DFT code's and VASP's mean charges of an element differed by 0.01 e in the median, and by about 0.3 e at most, in perchlorates, where our DFT code's match a calculation with all the electrons."}, "notes": ["Sites are numbered by element in the order of the structure's list, and are given only where an element's atoms differ by 0.05 e or more.", "A Bader charge is not an oxidation state: in a salt it's usually smaller, and in an alloy it also counts how the atoms share the space.", "Our own script averages the atoms' charges, and gives any maximum of the density on a bond between two like atoms of a non-metal or metalloid to those atoms.", "The values leave out spin–orbit coupling.", "The remaining notes are on the crystal's structure and ground state.", "Few compounds of Pa have been made, so a missing competing phase is likelier than usual.", "A partly filled 5f shell has several states in r²SCAN, and a calculation can end in one that is up to 0.1 eV per atom above the lowest, with another gap and another ranking of the magnetic orders.", "r²SCAN puts the filled 5f levels of protactinium too high and the empty ones too low, so the real gap may be much wider than r²SCAN's.", "With spin–orbit coupling a gap in r²SCAN+rVV10 is usually too narrow, so it needn't be nearer the real one than the gap without.", "r²SCAN+rVV10 can choose the wrong magnetic order, or give one to a crystal that really has none."], "caution": "The crystal's structure or ground state is in some doubt; see the notes after the results.", "structure": {"cell": {"a": 15.706, "b": 4.332, "c": 8.205, "beta": 108.75}, "sites": [["Cs", "4i", 0.1397, 0, 0.563], ["Li", "4i", 0.319, 0, 0.0139], ["Pa", "2a", 0, 0, 0], ["Se", "4i", 0.191, 0, 0.1529], ["Se", "4i", 0.4823, 0, 0.223]], "relaxed_in": "r²SCAN+rVV10", "starting_structure": "a calculated one from the Alexandria database"}, "values": {"mean_charges_e": {"Cs": 0.78, "Li": 0.87, "Pa": 2.11, "Se": -1.35}, "charges_of_unlike_sites_e": {"Se1": -1.43, "Se2": -1.28}, "mean_basin_volumes_Å3": {"Cs": 37.9, "Li": 3.7, "Pa": 21.7, "Se": 39.8}}, "ground_state": {"method": "r²SCAN+rVV10", "program": "our DFT code", "energy_above_hull_meV_per_atom": 0, "magnetic_order": "antiferromagnetic"}, "notes_on_the_results": {"notes": ["The remaining notes are on the crystal's structure and ground state.", "The ground state's moments on protactinium are the spins alone, without the orbital moments that spin–orbit coupling brings. The real moments on protactinium, and their order, may be quite different, or they may vanish."]}, "run_times": {"this_property": ["Our DFT code, r²SCAN+rVV10 single point with Bader charges (18 atoms, 80 k-points, spin-polarised): 2.9 min on 16 vCPUs (Intel Xeon)."]}}